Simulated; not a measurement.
{"formula": "LaNi5", "space_group": "P6/mmm", "property": "orbital make-up of the electronic states", "method": {"name": "r²SCAN, with Löwdin's projections of the states", "program": "our DFT code", "known_error": "In our tests on 61 crystals, our DFT code and VASP agreed within 0.05 eV on a centre and 1 point on a share nine times in ten, but another choice of orbitals often changes a share by 10 to 60% of itself, and typically moves a centre by 0.1 eV, or by 0.3 for an early metal's d and 0.7 for a metal's p."}, "notes": ["Our DFT code projects the states on free atoms' orbitals, made orthogonal by Löwdin's method, and our own script averages over energy, so counts and shares are approximate.", "A shell's centre is the mean energy of the middle 80% of its filled states, over all its element's atoms, and its marks are the means around their 10% and 90% points. Its count includes its share of the bonds, so a formally empty shell has one too.", "Energies are from the Fermi level, and states are counted down to −12 eV, or −17 for La 5d. A shell may have gaps between its marks, so its centre is a mean and needn't be a level. Weight in a distant band can pull a mark far out, and the centre too.", "Densities of states are of both spins, and are converged to about 5%, except beside narrow peaks and in dips. Those at the Fermi level are averaged over about 0.1 eV, so beside a steep edge they take in its tail.", "The rest of the states lies in shells that aren't named, such as most elements' outer s, or in no orbital, as between the atoms. Most metals' empty p shells aren't projected on, so their neighbours' counts and shares take in part of that weight.", "The d shell of La is wide enough to take in part of the neighbours' states, so its weight in the filled states and at the Fermi level can be too high.", "The f shell of La is empty in the free atom, so its count is mixed in from other states, and its weight in the filled states and at the Fermi level depends much on the projection.", "The remaining notes are on the crystal's structure and ground state.", "r²SCAN can give a metal moments that are too large, or that the real one lacks, and can choose the wrong order."], "structure": {"cell": {"a": 4.96, "c": 3.938}, "sites": [["La", "1a", 0, 0, 0], ["Ni", "2c", "1/3", "2/3", 0], ["Ni", "3g", 0.5, 0, 0.5]], "relaxed_in": "r²SCAN", "starting_structure": "a measured one from the Crystallography Open Database"}, "values": {"filled_shells": {"La 5d": {"electrons_per_atom": 2.5, "centre_eV": -2.92, "lower_mark_eV": -5.1, "upper_mark_eV": -0.9}, "La 4f": {"electrons_per_atom": 0.3, "centre_eV": -1.85, "lower_mark_eV": -3.5, "upper_mark_eV": -0.5}, "Ni 3d": {"electrons_per_atom": 8.8, "centre_eV": -1.9, "lower_mark_eV": -3.4, "upper_mark_eV": -0.6}}, "states_at_the_fermi_level_per_eV_per_atom": 0.7, "mean_states_per_eV_per_atom_in_ranges_from_the_fermi_level": {"−1.5 to 0 eV": 2.15, "−0.3 to 0 eV": 0.74, "0 to 0.3 eV": 0.71, "0 to 1.5 eV": 0.56}, "shares_at_the_fermi_level_percent": {"Ni 3d": 80, "La 5d": 6, "La 4f": 1, "the rest": 13}, "states_at_the_fermi_level_per_eV_per_atom_of_its_element": {"La 5d": 0.24, "La 4f": 0.044, "Ni 3d": 0.67}}, "ground_state": {"method": "r²SCAN", "program": "our DFT code", "energy_above_hull_meV_per_atom": 0, "magnetic_order": "ferromagnetic"}, "notes_on_the_results": {"notes": ["Within 1.5 eV of the Fermi level the density of states, per eV and atom and averaged over about 0.1 eV, is highest (3.07) at −0.90 eV. Within 1.5 eV of the Fermi level it is lowest (0.33) at +0.85 eV."]}, "run_times": {"this_property": ["Our DFT code, r²SCAN single point with density of states (6 atoms, 576 k-points, 3,825-point k-mesh for the density of states, spin-polarised): 27 s on 16 vCPUs (AMD EPYC)."]}}